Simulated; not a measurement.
{"formula": "Cs3RbK2H6", "space_group": "C2/m", "property": "relaxed structure and formation energy", "method": {"name": "r²SCAN+rVV10", "program": "dft"}, "notes": ["A learned potential took the relaxation's first steps, and DFT finished it. No distortion of lower symmetry was looked for, except any that an order of spins or orbitals brings, so the crystal may be unstable against one.", "The hull is built from a list of measured and predicted phases of these elements, in the same method. Most of those were relaxed by a learned potential and then loosely by DFT, which in a few left the potential's cell as it was.", "The formation energy leaves out zero-point energy, which matters with so much hydrogen.", "A label such as Cs1 counts that element's sites, in the structure's order.", "The formation energy is relative to bcc Cs, bcc Rb, bcc K and H₂ molecules.", "Our list of phases has no other structure of this formula, so none was compared.", "The gap in r²SCAN+rVV10 is typically 20 to 30% too narrow, by our tests."], "structure": {"cell": {"a": 18.596, "b": 4.215, "c": 8.563, "beta": 104.41}, "sites": [["Cs", "2a", 0, 0, 0], ["Cs", "4i", 0.334, 0, 0.6684], ["Rb", "2c", 0, 0, 0.5], ["K", "4i", 0.332, 0, 0.164], ["H", "4i", 0.1645, 0, 0.6015], ["H", "4i", 0.1732, 0, 0.068], ["H", "4i", 0.4922, 0, 0.2561]], "relaxed_in": "r²SCAN+rVV10", "before_relaxation": {"source": "a calculated one from the Alexandria database", "space_group": "C2/m", "cell": {"a": 18.728, "b": 4.277, "c": 8.611, "beta": 103.79}, "sites": [["Cs", "2a", 0, 0, 0], ["Cs", "4i", 0.3332, 0, 0.6683], ["Rb", "2c", 0, 0, 0.5], ["K", "4i", 0.3317, 0, 0.1634], ["H", "4i", 0.1647, 0, 0.5999], ["H", "4i", 0.1728, 0, 0.0691], ["H", "4i", 0.493, 0, 0.2553]]}}, "values": {"formation_energy_eV_per_atom": -0.283, "energy_above_hull_meV_per_atom": 16, "cohesive_energy_eV_per_atom": 1.87, "band_gap_eV": 2.76, "gap_is_direct": false, "least_direct_gap_eV": 2.84, "density_g_per_cm3": 2.9, "volume_Å3_per_atom": 27.09, "magnetic_order": "none", "dimensions_of_bonding": 3, "is_polar": false, "nearest_neighbours_Å": {"K–H": 2.86, "Rb–H": 2.94, "Cs–H": 3.06}, "neighbours": {"Cs1": "6 H (4 at 3.07 and 2 at 3.13 Å) [CsH₆ octahedron, angles 84 to 96°]", "Cs2": "6 H (1 at 3.06, 2 at 3.12 and 3 at 3.13 Å) [CsH₆ octahedron, angles 85 to 95°]", "Rb": "6 H (4 at 2.94 and 2 at 2.96 Å) [RbH₆ octahedron, angles 86 to 94°]", "K": "6 H at 2.86 to 2.90 Å [KH₆ octahedron, angles 86 to 94°]", "H1": "2 K at 2.90 Å, 1 Rb at 2.96 Å and 3 Cs (1 at 3.06 and 2 at 3.13 Å)", "H2": "3 K (1 at 2.86 and 2 at 2.88 Å) and 3 Cs (2 at 3.12 and 1 at 3.13 Å)", "H3": "1 K at 2.89 Å, 2 Rb at 2.94 Å and 3 Cs (2 at 3.07 and 1 at 3.13 Å)"}, "lowest_mixture_of_other_formulas": [{"formula": "CsH", "space_group": "Pm-3m", "share_of_atoms": 0.5, "formation_energy_eV_per_atom": -0.3, "structure_is_from": "the Materials Project"}, {"formula": "KH", "space_group": "Fm-3m", "share_of_atoms": 0.333, "formation_energy_eV_per_atom": -0.309, "structure_is_from": "the Materials Project"}, {"formula": "RbH", "space_group": "Fm-3m", "share_of_atoms": 0.167, "formation_energy_eV_per_atom": -0.279, "structure_is_from": "the Materials Project"}], "energy_above_that_mixture_meV_per_atom": 16}, "notes_on_the_results": {"notes": ["The CsH in the mixture lies 7 meV per atom below a measured form, which is in space group Fm-3m (COD 9008622).", "No moments survive from a start with parallel spins.", "The band gap is indirect, from Γ to the zone-boundary point k = (1, 0, 0). The least direct gap lies at the zone-boundary point k = (0.5, 0.5, 0). Here k is in the reciprocal axes of the conventional cell."], "on_the_method": {"known_error": "On compounds with a large volume per atom in our tests, it missed measured formation enthalpies by 0.06 eV per atom and volumes by 1.7% on average. Its competing phases and elements may have used any of our builds. Put on one zero, their energies agreed within 0.13 meV per atom in nine of ten, but about one magnetic run in fifty ended in another state."}}, "run_times": {"relaxation_and_ground_state": ["The learned potential PET-MAD, first guess at the structure, which DFT may not use (12 atoms): 10 s on 4 vCPUs (AMD EPYC).", "r²SCAN+rVV10 single point (12 atoms, 36 k-points, spin-polarised): 15 s on 4 vCPUs (Intel Xeon).", "r²SCAN+rVV10 single point (12 atoms, 135 k-points): 4 s on 16 vCPUs (AMD EPYC).", "r²SCAN+rVV10 relaxation (12 atoms, 36 k-points, 4 steps): 8 s on 16 vCPUs (Intel Xeon).", "r²SCAN+rVV10 single point with band energies, 2 runs (12 atoms, 36 k-points): 6 s (bands at 65 k-points) and 8 s (bands at 33 k-points) on 16 vCPUs (Intel Xeon).", "Together these used 8.6 vCPU-minutes."]}}